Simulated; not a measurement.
{"formula": "Ag6Au2In", "space_group": "C2/c", "property": "orbital make-up of the electronic states", "method": {"name": "r²SCAN, with Löwdin's projections of the states", "program": "our DFT code", "known_error": "In our tests on 61 crystals, our DFT code and VASP agreed within 0.05 eV on a centre and 1 point on a share nine times in ten, but another choice of orbitals often changes a share by 10 to 60% of itself, and typically moves a centre by 0.1 eV, or by 0.3 for an early metal's d and 0.7 for a metal's p."}, "notes": ["Our DFT code projects the states on free atoms' orbitals, made orthogonal by Löwdin's method, and our own script averages over energy, so counts and shares are approximate.", "A shell's centre is the mean energy of the middle 80% of its filled states, over all its element's atoms, and its marks are the means around their 10% and 90% points. Its count includes its share of the bonds, so a formally empty shell has one too.", "Energies are from the Fermi level, and states are counted down to −12 eV, or −17 for In 5s and In 5p. A shell may have gaps between its marks, so its centre is a mean and needn't be a level. Weight in a distant band can pull a mark far out, and the centre too.", "Densities of states are of both spins, and are converged to about 5%, except beside narrow peaks and in dips. Those at the Fermi level are averaged over about 0.1 eV, so beside a steep edge they take in its tail.", "These states are calculated without spin–orbit coupling, which would split Au 5d and In 5p."], "caution": "Some of these results are doubtful; see the notes after them.", "values": {"filled_shells": {"Ag 4d": {"electrons_per_atom": 9.9, "centre_eV": -4.77, "lower_mark_eV": -6.1, "upper_mark_eV": -3.4}, "Au 5d": {"electrons_per_atom": 9.7, "centre_eV": -4.54, "lower_mark_eV": -6.1, "upper_mark_eV": -3.1}, "In 5s": {"electrons_per_atom": 1.4, "centre_eV": -6.06, "lower_mark_eV": -8.6, "upper_mark_eV": -1.1}, "In 5p": {"electrons_per_atom": 2.6, "centre_eV": -3.57, "lower_mark_eV": -6.7, "upper_mark_eV": -0.5}}, "states_at_the_fermi_level_per_eV_per_atom": 0.25, "mean_states_per_eV_per_atom_in_ranges_from_the_fermi_level": {"−1.5 to 0 eV": 0.27, "−0.3 to 0 eV": 0.26, "0 to 0.3 eV": 0.24, "0 to 1.5 eV": 0.24}, "shares_at_the_fermi_level_percent": {"In 5p": 21, "Ag 4d": 10, "Au 5d": 6, "In 5s": 5, "the rest": 58}, "states_at_the_fermi_level_per_eV_per_atom_of_its_element": {"Ag 4d": 0.037, "Au 5d": 0.067, "In 5s": 0.1, "In 5p": 0.49}}, "structure": {"cell": {"a": 10.668, "b": 9.903, "c": 7.575, "beta": 125.95}, "sites": [["Ag", "8f", 0.0473, 0.1276, 0.4702], ["Ag", "8f", 0.1072, 0.3971, 0.192], ["Ag", "8f", 0.2292, 0.3567, 0.6331], ["Au", "8f", 0.1781, 0.1089, 0.9279], ["In", "4e", 0, 0.6547, 0.25]], "relaxed_in": "r²SCAN", "starting_structure": "a calculated one from the Alexandria database"}, "ground_state": {"method": "r²SCAN", "program": "our DFT code", "energy_above_hull_meV_per_atom": 49, "magnetic_order": "none"}, "notes_on_the_results": {"notes": ["Within 1.5 eV of the Fermi level the density of states, per eV and atom and averaged over about 0.1 eV, is highest (0.30) at −0.55 eV. Within 1.5 eV of the Fermi level it is lowest (0.22) at +1.20 eV.", "The rest of the states lies in shells that aren't named, such as most elements' outer s, or in no orbital, as between the atoms. At the Fermi level it is so large that the named shells are a poor description. Most metals' empty p shells aren't projected on, so their neighbours' counts and shares take in part of that weight."]}, "run_times": {"this_property": ["Our DFT code, r²SCAN single point with density of states (18 atoms, 6×6×6 k-mesh, 1,100-point k-mesh for the density of states): 4.4 min on 16 vCPUs (Intel Xeon)."]}}